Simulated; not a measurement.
{"formula": "Mg2CrIr5B2", "space_group": "P4/mbm", "property": "surface energy and work function", "of": {"face": "(0 0 1)", "terminations": ["Mg2CrB2, with 5 Ir at 1.46 Å beneath it as cut", "5 Ir, with Mg2CrB2 at 1.45 Å beneath it as cut"]}, "method": {"name": "r²SCAN on a slab", "program": "dft", "known_error": "In our r²SCAN tests on four faces of Fe and Ni, work functions were 0.25 to 1.0 eV too low, and Fe's mean surface energy matched measurement; other magnets' are untested."}, "notes": ["The slab was started in the crystal's magnetic order, and no other was tried at the face.", "The surface stress is rough: in our test on one face of a metal, it went from 0.8 to 1.9 N/m with the mesh and the thickness.", "The moments are sizes, for each element's outermost atoms, however deep those lie. Each is within a sphere whose radius is about 0.4 of its atom's shortest bond, so a change in that bond at the face changes the value by that alone.", "The cut breaks 22.5 Mg–Ir (2.77 to 2.94 Å), 13.5 Ir–B (2.16 to 2.21 Å), 11.2 Ir–Ir (2.91 Å), 9.0 Cr–Ir (2.59 Å), 4.5 Mg–Mg (2.91 Å) and 2.2 Cr–Cr (2.91 Å) bonds per nm², for the two new faces together.", "The slab's two sides differ, so its energy and stress are their means, and any pair of numbers is in the order of the terminations.", "The slab is bare and stoichiometric. A learned potential (PET-OMat) chose its cut and starting positions, from which r²SCAN relaxed it, with its middle held. A reconstruction may have been missed, and no other thickness was tried.", "The values leave out spin–orbit coupling.", "The remaining notes are on the crystal's structure and ground state.", "r²SCAN can give a metal moments that are too large, or that the real one lacks, and can choose the wrong order."], "structure": {"cell": {"a": 9.431, "c": 2.91}, "sites": [["Mg", "4g", 0.1771, 0.6771, 0], ["Cr", "2a", 0, 0, 0], ["Ir", "2c", 0, 0.5, 0.5], ["Ir", "8j", 0.0711, 0.2155, 0.5], ["B", "4g", 0.3755, 0.8755, 0]], "relaxed_in": "r²SCAN", "starting_structure": "a calculated one from the Materials Project", "slab": {"atoms": 80, "thickness_A": 11.6, "surface_cell": {"a": 9.43, "b": 9.43, "gamma": 90.0}}}, "values": {"mean_surface_energy_J_per_m2": 2.75, "work_function_eV": [3.32, 4.7], "mean_tensile_surface_stress_averaged_over_directions_N_per_m": 2.5, "outer_atoms_move_out_from_slab_middle_A": [{"Mg": -0.08, "Cr": 0.18, "B": -0.16}, {"Ir": -0.13}], "moment_within_spheres_of_topmost_atoms_μB": [{"Cr": 3.66}, {"Cr": 1.97}], "their_moment_within_spheres_in_the_crystal_μB": [{"Cr": 2.47}, {"Cr": 2.47}]}, "ground_state": {"method": "r²SCAN", "program": "dft", "energy_above_hull_meV_per_atom": 0, "magnetic_order": "antiferromagnetic"}, "notes_on_the_results": {"notes": ["Another cut of this face gives 2.78 J/m², as the mean of its two sides."]}, "run_times": {"this_property": ["The learned potential PET-OMat, first guess at the structure, which DFT may not use (40 atoms): 8 s on 4 vCPUs (Intel Xeon).", "The learned potential PET-OMat, screening and relaxations of candidate slabs, 3 runs (at most 96 atoms): from 39 s to 76 s (both of those: 1 face) on 16 vCPUs, summing to 3.0 min.", "r²SCAN relaxation in a fixed cell, 5 runs (80 atoms, spin-polarised, cell with vacuum): from 3.6 min (21 k-points, 6 steps) to 7.9 min (28 k-points, 6 steps) on 16 vCPUs (AMD EPYC), summing to 29 min.", "r²SCAN single point, 8 runs (spin-polarised): from 94 s (40 atoms, 500 k-points) to 7.3 min (80 atoms, 60 k-points, cell with vacuum) on 16 vCPUs (AMD EPYC), summing to 34 min.", "Together these used 18 vCPU-hours.", "These runs were for 5 cuts of its faces together."]}}